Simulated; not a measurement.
{"formula": "Mg2Pd2Au3", "space_group": "C2/m", "property": "Bader charges", "method": {"name": "r²SCAN, with Bader's analysis of the density", "program": "our DFT code", "known_error": "In our tests on over 100 crystals, our DFT code's and VASP's mean charges of an element differed by 0.01 e in the median, and by about 0.3 e at most, in perchlorates, where our DFT code's match a calculation with all the electrons."}, "notes": ["Sites are numbered by element in the order of the structure's list, and are given only where an element's atoms differ by 0.05 e or more.", "A Bader charge is not an oxidation state: in a salt it's usually smaller, and in an alloy it also counts how the atoms share the space.", "Our own script averages the atoms' charges, and gives any maximum of the density on a bond between two like atoms of a non-metal or metalloid to those atoms.", "Electrons between the atoms, as in an electride, count as an atom's unless the density has a maximum there.", "The values leave out spin–orbit coupling."], "values": {"mean_charges_e": {"Mg": 1.63, "Pd": -0.5, "Au": -0.75}, "charges_of_unlike_sites_e": {"Au1": -0.66, "Au2": -0.79}, "mean_basin_volumes_Å3": {"Mg": 5.6, "Pd": 18.8, "Au": 22.3}}, "structure": {"cell": {"a": 8.955, "b": 4.015, "c": 6.513, "beta": 98.94}, "sites": [["Mg", "4i", 0.4197, 0, 0.2673], ["Pd", "4i", 0.2843, 0, 0.8551], ["Au", "2a", 0, 0, 0], ["Au", "4i", 0.1389, 0, 0.4249]], "relaxed_in": "r²SCAN", "starting_structure": "a calculated one from the Alexandria database"}, "ground_state": {"method": "r²SCAN", "program": "our DFT code", "energy_above_hull_meV_per_atom": 55, "magnetic_order": "none"}, "run_times": {"this_property": ["Our DFT code, r²SCAN single point with Bader charges (7 atoms, 784 k-points): 13 s on 16 vCPUs (AMD EPYC)."]}}